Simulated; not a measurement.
{"formula": "Sr4Al6O12(SO4)", "space_group": "I-43m", "property": "orbital make-up of the electronic states", "method": {"name": "r²SCAN, with Löwdin's projections of the states", "program": "our DFT code", "known_error": "In our tests on 61 crystals, our DFT code and VASP agreed within 0.05 eV on a centre and 1 point on a share nine times in ten, but another choice of orbitals often changes a share by 10 to 60% of itself, and typically moves a centre by 0.1 eV, or by 0.3 for an early metal's d and 0.7 for a metal's p."}, "notes": ["Our DFT code projects the states on free atoms' orbitals, made orthogonal by Löwdin's method, and our own script averages over energy, so counts and shares are approximate.", "A shell's centre is the mean energy of the middle 80% of its filled states, over all its element's atoms, and its marks are the means around their 10% and 90% points. Its count includes its share of the bonds, so a formally empty shell has one too.", "What a shell has below the lowest energy that is counted, as in the 2s bands of N, O and F, is left out, so its count can be short.", "Energies are from the valence-band top, and states are counted down to −12 eV. A shell may have gaps between its marks, so its centre is a mean and needn't be a level. Weight in a distant band can pull a mark far out, and the centre too.", "The shares of the highest filled and the lowest empty state are means over any states that are degenerate with them. Those within 0.3 eV can differ, since a flatter band nearby can outweigh that state.", "The empty d shell of Sr is projected on for the shares, and not for the counts.", "The d shell of Sr is wide enough to take in part of the neighbours' states, so its weight in the filled states can be too high.", "The remaining notes are on the crystal's structure and ground state.", "The gap in r²SCAN is typically 20 to 30% too narrow, by our tests."], "caution": "Some of these results are doubtful; see the notes after them.", "values": {"filled_shells": {"Al 3p": {"electrons_per_atom": 0.7, "centre_eV": -2.87, "lower_mark_eV": -4.1, "upper_mark_eV": -1.4}, "S 3p": {"electrons_per_atom": 1.2, "centre_eV": -6.11, "lower_mark_eV": -6.2, "upper_mark_eV": -4.2}, "O 2p": {"electrons_per_atom": 5.2, "centre_eV": -2.06, "lower_mark_eV": -4.9, "upper_mark_eV": -0.5}}, "shares_within_0.3_eV_of_the_valence_band_top_percent": {"O 2p": 97, "Sr 4d": 1, "the rest": 1}, "shares_within_0.3_eV_of_the_conduction_band_bottom_percent": {"Sr 4d": 5, "O 2p": 2, "Al 3p": 2, "the rest": 91}, "shares_of_the_highest_filled_state_percent": {"O 2p": 99, "the rest": 1}, "shares_of_the_lowest_empty_state_percent": {"Sr 4d": 5, "the rest": 95}}, "structure": {"cell": {"a": 9.494}, "sites": [["Sr", "8c", 0.2374, 0.2374, 0.2374], ["Al", "12d", 0.25, 0.5, 0], ["S", "2a", 0, 0, 0], ["O", "8c", 0.0899, 0.0899, 0.0899], ["O", "24g", 0.1588, 0.1588, 0.4902]], "relaxed_in": "r²SCAN", "starting_structure": "a calculated one from the Open Quantum Materials Database"}, "ground_state": {"method": "r²SCAN", "program": "our DFT code", "energy_above_hull_meV_per_atom": 9, "magnetic_order": "none"}, "notes_on_the_results": {"notes": ["The rest of the states lies in shells that aren't named, such as most elements' outer s, or in no orbital, as between the atoms. At the conduction-band bottom it is so large that the named shells are a poor description. Most metals' empty p shells aren't projected on, so their neighbours' counts and shares take in part of that weight.", "The remaining notes are on the crystal's structure and ground state.", "The crystal lies 9 meV per atom above another structure of this formula, in space group Aem2."]}, "run_times": {"this_property": ["Our DFT code, r²SCAN single point with density of states, 2 runs (27 atoms, 4×4×4 k-mesh, 9×9×9 k-mesh for the density of states): 39 to 65 s each on 16 vCPUs.", "Of these, the runs added for the analysis of the shells (methods run: r²SCAN) used 10 vCPU-minutes.", "Of these, the runs added for the analysis of the band edges (methods run: r²SCAN) used 17 vCPU-minutes.", "A calculation may also rest on runs that weren't added for it."]}}